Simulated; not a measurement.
{"formula": "Ca5Pd6P6", "space_group": "Pmma", "property": "Bader charges", "method": {"name": "r²SCAN, with Bader's analysis of the density", "program": "our DFT code", "known_error": "In our tests on over 100 crystals, our DFT code's and VASP's mean charges of an element differed by 0.01 e in the median, and by about 0.3 e at most, in perchlorates, where our DFT code's match a calculation with all the electrons."}, "notes": ["Sites are numbered by element in the order of the structure's list, and are given only where an element's atoms differ by 0.05 e or more.", "A Bader charge is not an oxidation state: in a salt it's usually smaller, and in an alloy it also counts how the atoms share the space.", "Our own script averages the atoms' charges, and gives any maximum of the density on a bond between two like atoms of a non-metal or metalloid to those atoms.", "Electrons between the atoms, as in an electride, count as an atom's unless the density has a maximum there."], "structure": {"cell": {"a": 8.209, "b": 4.085, "c": 19.091}, "sites": [["Ca", "2a", 0, 0, 0], ["Ca", "4i", 0.0011, 0, 0.3702], ["Ca", "4j", 0.0075, 0.5, 0.1821], ["Pd", "2d", 0, 0.5, 0.5], ["Pd", "2e", 0.25, 0, 0.1211], ["Pd", "2e", 0.25, 0, 0.5012], ["Pd", "2f", 0.25, 0.5, 0.3064], ["Pd", "2f", 0.25, 0.5, 0.6987], ["Pd", "2f", 0.25, 0.5, 0.9328], ["P", "2e", 0.25, 0, 0.2455], ["P", "2e", 0.25, 0, 0.7577], ["P", "2e", 0.25, 0, 0.8736], ["P", "2f", 0.25, 0.5, 0.0582], ["P", "2f", 0.25, 0.5, 0.4278], ["P", "2f", 0.25, 0.5, 0.5753]], "relaxed_in": "r²SCAN", "starting_structure": "a calculated one from the Materials Project"}, "values": {"mean_charges_e": {"Ca": 1.45, "Pd": -0.48, "P": -0.73}, "charges_of_unlike_sites_e": {"Pd1": -0.21, "Pd2": -0.62, "Pd3": -0.22, "Pd4": -0.62, "Pd5": -0.61, "Pd6": -0.6, "P1": -0.9, "P2": -0.66, "P3": -0.71, "P4": -0.97, "P5": -0.53, "P6": -0.6}, "mean_basin_volumes_Å3": {"Ca": 13.2, "Pd": 21.0, "P": 21.3}}, "ground_state": {"method": "r²SCAN", "program": "our DFT code", "energy_above_hull_meV_per_atom": 1, "magnetic_order": "none"}, "run_times": {"this_property": ["Our DFT code, r²SCAN single point with Bader charges (34 atoms, 144 k-points): 64 s on 16 vCPUs (AMD EPYC)."]}}